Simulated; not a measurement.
{"formula": "RhPdPt", "space_group": "P3m1", "property": "plasma frequency and Fermi velocity", "method": {"name": "r²SCAN", "program": "The DFT code and BoltzTraP2 26.3.1", "known_error": "In our tests on 28 metals, its plasma frequencies missed the measured ones by 13% in the median and were mostly too high, most of all in the magnets Fe and FeSn, at 1.7 and 2.6 times the measured."}, "notes": ["BoltzTraP2 interpolated the bands from 449 irreducible k-points. The sums over the Fermi surface are at 300 K, without spin–orbit coupling. The plasma frequency is Drude's, unscreened. All electrons are taken to have one mean free path λ, which isn't calculated. Correlations that make electrons heavier are left out.", "These are the figures of the magnetic order that is given, and can change much with that order.", "The remaining notes are on the crystal's structure and ground state.", "The magnetic orders were compared without spin–orbit coupling, which is strong on Rh, and can change which is lowest.", "r²SCAN can give a metal moments that are too large, or that the real one lacks, and can choose the wrong order."], "structure": {"cell": {"a": 2.744, "c": 6.776}, "sites": [["Rh", "1a", 0, 0, 0], ["Pd", "1b", "1/3", "2/3", 0.3269], ["Pt", "1c", "2/3", "1/3", 0.6696]], "relaxed_in": "r²SCAN", "starting_structure": "a calculated one from the Alexandria database"}, "values": {"plasma_frequency_eV": 7.15, "rms_fermi_velocity_1e5_m_per_s": 4.59, "resistivity_times_mean_free_path_1e-16_ohm_m2": 5.12, "lowest_plasma_frequency_eV": 6.52, "highest_plasma_frequency_eV": 7.44, "resistivity_times_mean_free_path_along_best_axis_1e-16_ohm_m2": 4.6, "resistivity_times_mean_free_path_along_worst_axis_1e-16_ohm_m2": 6.62, "spin_polarisation_of_current_percent": 1}, "ground_state": {"method": "r²SCAN", "program": "dft", "energy_above_hull_meV_per_atom": 45, "magnetic_order": "ferromagnetic"}, "notes_on_the_results": {"notes": ["The plasma frequency is 7.44 eV in the ab plane and 6.52 along c, with a root mean square of 7.15.", "The resistivity times λ is 4.60 × 10⁻¹⁶ Ω m² in the ab plane and 6.62 along c, with a harmonic mean of 5.12.", "The mean plasma frequency is 5.07 eV for the majority spin and 5.03 eV for the minority spin, which add in squares. In these sums the two spins have 0.67 and 0.69 states per eV and atom, with root-mean-square velocities of 4.65 and 4.54 × 10⁵ m/s. With one relaxation time, the current's spin polarisation is 1%, in favour of the majority spin."]}, "run_times": {"this_property": ["r²SCAN single point with band energies (3 atoms, 4,608 k-points, bands at 204 k-points, spin-polarised): 2.0 min on 4 vCPUs (Intel Xeon).", "r²SCAN single point with band energies, 2 runs (3 atoms, 4,608 k-points, spin-polarised): 12 s (bands at 449 k-points) and 12 s (bands at 320 k-points) on 16 vCPUs (AMD EPYC).", "BoltzTraP2, band interpolation and Boltzmann transport, 2 runs (3 atoms, 16 bands): 29 s (204 irreducible k-points) and 36 s (449 irreducible k-points) on 4 vCPUs (Intel Xeon).", "Together these used 19 vCPU-minutes."]}}